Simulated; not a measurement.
{"formula": "Rb3Be2PaO6", "space_group": "P-3m1", "property": "orbital make-up of the electronic states", "method": {"name": "r²SCAN, with Löwdin's projections of the states", "program": "our DFT code", "known_error": "In our tests on 61 crystals, our DFT code and VASP agreed within 0.05 eV on a centre and 1 point on a share nine times in ten, but another choice of orbitals often changes a share by 10 to 60% of itself, and typically moves a centre by 0.1 eV, or by 0.3 for an early metal's d and 0.7 for a metal's p."}, "notes": ["Our DFT code projects the states on free atoms' orbitals, made orthogonal by Löwdin's method, and our own script averages over energy, so counts and shares are approximate.", "A shell's centre is the mean energy of the middle 80% of its filled states, over all its element's atoms, and its marks are the means around their 10% and 90% points. Its count includes its share of the bonds, so a formally empty shell has one too.", "What a shell has below the lowest energy that is counted, as in the 2s bands of N, O and F, is left out, so its count can be short.", "Energies are from the valence-band top, and states are counted down to −12 eV, or −17 for Rb 4p. A shell may have gaps between its marks, so its centre is a mean and needn't be a level. Weight in a distant band can pull a mark far out, and the centre too.", "In reality the 5f states of Pa are much changed by spin–orbit coupling and by correlation, which are left out, so their figures are only a rough guide.", "The shares of the highest filled and the lowest empty state are means over any states that are degenerate with them. Those within 0.3 eV can differ, since a flatter band nearby can outweigh that state.", "The rest of the states lies in shells that aren't named, such as most elements' outer s, or in no orbital, as between the atoms. At the lowest empty state it is so large that the named shells are a poor description. Most metals' empty p shells aren't projected on, so their neighbours' counts and shares take in part of that weight.", "The d shell of Pa is wide enough to take in part of the neighbours' states, so its weight in the filled states can be too high.", "These states are calculated without spin–orbit coupling, which would split Rb 4p.", "The remaining notes are on the crystal's structure and ground state.", "Few compounds of Pa have been made, so a missing competing phase is likelier than usual.", "Where empty 5f levels set the gap, that in r²SCAN can be far narrower than a hybrid functional's, and we haven't tested it against measurement."], "structure": {"cell": {"a": 5.747, "c": 7.21}, "sites": [["Rb", "1a", 0, 0, 0], ["Rb", "2d", "1/3", "2/3", 0.2497], ["Be", "2d", "1/3", "2/3", 0.6824], ["Pa", "1b", 0, 0, 0.5], ["O", "6i", 0.1773, 0.8227, 0.6809]], "relaxed_in": "r²SCAN", "starting_structure": "a calculated one from the Alexandria database"}, "values": {"filled_shells": {"Rb 4p": {"electrons_per_atom": 5.9, "centre_eV": -9.87, "lower_mark_eV": -10.3, "upper_mark_eV": -9.6}, "Pa 6d": {"electrons_per_atom": 1.7, "centre_eV": -2.82, "lower_mark_eV": -5.3, "upper_mark_eV": -1.5}, "Pa 5f": {"electrons_per_atom": 1.5, "centre_eV": -1.67, "lower_mark_eV": -3.0, "upper_mark_eV": -0.9}, "O 2p": {"electrons_per_atom": 4.9, "centre_eV": -1.81, "lower_mark_eV": -3.6, "upper_mark_eV": -0.5}}, "shares_within_0.3_eV_of_the_valence_band_top_percent": {"O 2p": 95, "the rest": 4}, "shares_within_0.3_eV_of_the_conduction_band_bottom_percent": {"Pa 5f": 90, "the rest": 9}, "shares_of_the_highest_filled_state_percent": {"O 2p": 99, "the rest": 1}, "shares_of_the_lowest_empty_state_percent": {"Pa 6d": 3, "O 2p": 2, "the rest": 95}}, "ground_state": {"method": "r²SCAN", "program": "our DFT code", "energy_above_hull_meV_per_atom": 36, "magnetic_order": "none"}, "notes_on_the_results": {"notes": ["The highest energy at which Rb 4p holds most of the states is −9.47 eV, and the next band begins 5.20 eV above that."]}, "run_times": {"this_property": ["Our DFT code, r²SCAN single point with density of states (12 atoms, 100 k-points, 968-point k-mesh for the density of states): 11 s on 16 vCPUs (Intel Xeon)."]}}